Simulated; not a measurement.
{"formula": "EuCuAs", "space_group": "P6_3/mmc", "property": "surface energy and work function", "of": {"face": "(0 0 0 1)", "termination": "half a plane of Eu, with CuAs at 2.08 Å beneath it as cut"}, "method": {"name": "r²SCAN on a slab", "program": "dft", "known_error": "In our r²SCAN tests on four faces of Fe and Ni, work functions were 0.25 to 1.0 eV too low, and Fe's mean surface energy matched measurement; other magnets' are untested."}, "notes": ["The slab was started in the crystal's magnetic order, and no other was tried at the face.", "The surface stress is rough: in our test on one face of a metal, it went from 0.8 to 1.9 N/m with the mesh and the thickness.", "The moments are sizes, for each element's outermost atoms, however deep those lie. Each is within a sphere whose radius is about 0.4 of its atom's shortest bond, so a change in that bond at the face changes the value by that alone.", "The cut leaves half of one plane on each side, and a face that ends in a whole plane can have very different values.", "The cut breaks 19.8 Eu–As (3.19 Å) and 19.8 Eu–Cu (3.19 Å) bonds per nm², for the two new faces together.", "The slab is bare and stoichiometric. A learned potential (PET-OMat) chose its cut and starting positions, from which r²SCAN relaxed it. A reconstruction may have been missed, and no other thickness was tried.", "The remaining notes are on the crystal's structure and ground state.", "r²SCAN puts Eu's filled 4f levels too high, which narrows the gap of a compound of divalent Eu or closes it, and its volume can be 5% too small.", "r²SCAN can choose the wrong magnetic order in a metal."], "structure": {"cell": {"a": 4.184, "c": 8.326}, "sites": [["Eu", "2a", 0, 0, 0], ["Cu", "2c", "1/3", "2/3", 0.25], ["As", "2d", "1/3", "2/3", 0.75]], "relaxed_in": "r²SCAN", "starting_structure": "a calculated one from the Materials Project", "slab": {"atoms": 24, "thickness_A": 16.7, "surface_cell": {"a": 4.18, "b": 7.25, "gamma": 90.0}}}, "values": {"surface_energy_J_per_m2": 1.13, "work_function_eV": 2.44, "tensile_surface_stress_averaged_over_directions_N_per_m": -0.1, "outer_atoms_move_out_from_slab_middle_A": {"Eu": -0.28}, "moment_within_spheres_of_topmost_atoms_μB": {"Eu": 6.9}, "their_moment_within_spheres_in_the_crystal_μB": {"Eu": 6.82}}, "ground_state": {"method": "r²SCAN", "program": "dft", "energy_above_hull_meV_per_atom": 0, "magnetic_order": "ferromagnetic"}, "run_times": {"this_property": ["The learned potential PET-OMat, first guess at the structure, which DFT may not use (6 atoms): 10 s on 4 vCPUs (AMD EPYC).", "The learned potential PET-OMat, screening and relaxations of candidate slabs, 3 runs (at most 96 atoms): from 29 s (1 face) to 2.9 min (13 faces) on 16 vCPUs (AMD EPYC), summing to 4.1 min.", "r²SCAN relaxation in a fixed cell, 4 runs (spin-polarised, cell with vacuum): from 94 s (24 atoms, 45 k-points, 4 steps) to 6.2 min (48 atoms, 20 k-points, 4 steps) on 16 vCPUs (Intel Xeon), summing to 15 min.", "r²SCAN single point, 6 runs (spin-polarised): from 61 s (12 atoms, 832 k-points) to 13 min (48 atoms, 42 k-points, cell with vacuum) on 16 vCPUs (Intel Xeon), summing to 31 min.", "r²SCAN single point, 2 runs (6 atoms, 1,560 k-points, spin-polarised): 4.9 to 5.7 min each on 4 vCPUs (Intel Xeon).", "Together these used 14 vCPU-hours.", "These runs were for 4 cuts of its faces together."]}}